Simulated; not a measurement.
{"formula": "Hf2Pd2InBi", "space_group": "I-42d", "property": "relaxed structure and formation energy", "method": {"name": "r²SCAN", "program": "dft", "known_error": "On alloys and other crystals with few anions or none in our tests, it missed measured formation enthalpies by 0.05 eV per atom and volumes by 1.5% on average. Its competing phases and elements may have used one too. Put on one zero, their energies agreed within 0.13 meV per atom in nine of ten, but about one magnetic run in fifty ended in another state."}, "notes": ["A learned potential took the relaxation's first steps, and DFT finished it. No distortion of lower symmetry was looked for, except any that an order of spins or orbitals brings, so the crystal may be unstable against one.", "The values with spin–orbit coupling rest on a further run, with no atom moved. All the others leave it out. In our tests on four compounds of Pb, formation energies lay 0.12 eV per atom below measured enthalpies on average without the coupling, and 0.03 below with it.", "The hull is built from a list of measured and predicted phases of these elements, in the same method. Most of those were relaxed by a learned potential and then loosely by DFT, which in a few left the potential's cell as it was.", "In our tests the cohesive energies of 22 transition metals missed by 0.4 eV per atom on average, and a compound carries its elements' errors in proportion.", "Without spin–orbit coupling, which lowers free atoms of Tl, Pb, Bi and Po, the cohesive energy is too high.", "Our list of phases has no other structure of this formula, so none was compared.", "Without spin–orbit coupling, the gap in r²SCAN of a compound of Pb, Bi or Po can be far wider than the real one, as it is in PbTe and Bi₂Te₃."], "caution": "Some of these results are doubtful; see the notes after them.", "values": {"formation_energy_eV_per_atom": -0.595, "energy_above_hull_meV_per_atom": 0, "cohesive_energy_eV_per_atom": 4.86, "band_gap_eV": 0.38, "gap_is_direct": true, "least_direct_gap_eV": 0.38, "density_g_per_cm3": 11.37, "volume_Å3_per_atom": 21.74, "magnetic_order": "none", "formation_energy_with_spin_orbit_eV_per_atom": -0.574, "band_gap_with_spin_orbit_eV": 0.38, "least_direct_gap_with_spin_orbit_eV": 0.38, "dimensions_of_bonding": 3, "is_polar": false, "nearest_neighbours_Å": {"Hf–Pd": 2.72, "Pd–In": 2.76, "Pd–Bi": 2.78}, "neighbours": {"Hf": "4 Pd (2 at 2.72 and 2 at 2.82 Å), 3 In (1 at 3.13 and 2 at 3.19 Å) and 3 Bi (2 at 3.19 and 1 at 3.28 Å)", "Pd": "4 Hf (2 at 2.72 and 2 at 2.82 Å), 2 In at 2.76 Å and 2 Bi at 2.78 Å", "In": "4 Pd at 2.76 Å and 6 Hf (2 at 3.13 and 4 at 3.19 Å)", "Bi": "4 Pd at 2.78 Å and 6 Hf (4 at 3.19 and 2 at 3.28 Å)"}, "lowest_mixture_of_other_formulas": [{"formula": "Pd2HfIn", "space_group": "Fm-3m", "share_of_atoms": 0.593, "formation_energy_eV_per_atom": -0.733, "structure_is_from": "the Materials Project"}, {"formula": "Hf8Bi9", "space_group": "P4/nmm", "share_of_atoms": 0.315, "formation_energy_eV_per_atom": -0.245, "structure_is_by_analogy": true}, {"formula": "Hf2Pd2In", "space_group": "P4_2/mnm", "share_of_atoms": 0.093, "formation_energy_eV_per_atom": -0.685, "structure_is_from": "the Materials Project"}], "energy_above_that_mixture_meV_per_atom": -21}, "structure": {"cell": {"a": 6.383, "c": 12.807}, "sites": [["Hf", "8c", 0, 0, 0.2441], ["Pd", "8d", 0.2478, 0.25, 0.125], ["In", "4a", 0, 0, 0], ["Bi", "4b", 0, 0, 0.5]], "relaxed_in": "r²SCAN", "before_relaxation": {"source": "a calculated one from the Open Quantum Materials Database", "space_group": "I-42d", "cell": {"a": 6.409, "c": 12.843}, "sites": [["Hf", "8c", 0, 0, 0.2444], ["Pd", "8d", 0.2485, 0.25, 0.125], ["In", "4a", 0, 0, 0], ["Bi", "4b", 0, 0, 0.5]]}}, "notes_on_the_results": {"notes": ["With a gap as narrow as this crystal's, r²SCAN can put the wrong valley lowest, as it does in Ge.", "The formation energy is relative to hcp Hf, fcc Pd (ferromagnetic in r²SCAN, unlike the real metal; the moments lower that metal by about 10 meV per Pd atom), tetragonal In and rhombohedral Bi.", "No moments survive from a start with parallel spins.", "The band gap is direct, at Γ.", "Spin–orbit coupling changes the gap by at most a third, and on average narrows the direct gaps by under a third of the least one, so the bands are taken not to be inverted by it."]}, "run_times": {"relaxation_and_ground_state": ["The learned potential PET-MAD, first guess at the structure, which DFT may not use (12 atoms): 15 s on 4 vCPUs (AMD EPYC).", "r²SCAN single point, 6 runs (12 atoms): from 14 s (75 k-points, light settings) to 32 s (147 k-points) on 4 vCPUs (AMD EPYC), summing to 2.4 min.", "r²SCAN relaxation (12 atoms, 75 k-points, 4 steps): 22 s on 4 vCPUs (AMD EPYC).", "r²SCAN single point with band energies (12 atoms, 5×5×5 k-mesh, bands at 61 k-points): 20 s on 16 vCPUs (AMD EPYC).", "r²SCAN single point with band energies, 2 runs (12 atoms, 5×5×5 k-mesh): 25 s (bands at 3 k-points) and 32 s (bands at 10 k-points) on 4 vCPUs (AMD EPYC).", "r²SCAN+SOC single point with band energies, 2 runs (12 atoms, 75 k-points): 34 s (bands at 10 k-points) and 41 s (with a search for the band edges over many further k-points) on 16 vCPUs (AMD EPYC).", "Together these used 41 vCPU-minutes."]}}